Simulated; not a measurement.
{"step": "cyclo[CCHCHCH(O)CHCH]* + O* → cyclo[CCCHCH(O)CHCH]* + OH*", "face": "Ru(10-15)", "about": "Part of a network of reactions for the thermal atomic layer deposition of Ru on itself. The slab was cut from the crystal at rev-vdW-DF2's lattice (a = 2.711, c = 4.276 Å), and is 7.2 Å thick, with its lowest 50% of atoms held. It has narrow (0001) terraces, between steps of both close-packed sorts. In rev-vdW-DF2's tests of this slab with Cl, CO and an adatom, a finer k-mesh than the energies' moved an energy of adsorption by up to 0.01 eV (0.6%), a wider cell (where the site was the same) by 0.01 eV (0.6%), and more held layers by 0.13 eV (7.0%), where the percentages are of those energies' mean size.", "method": "Plane-wave PAW DFT in our DFT code. rev-vdW-DF2 made the structures and vibrations, from starts that learned potentials proposed, and r²SCAN+rVV10, optB88-vdW and RPBE are single points on those structures. optB88-vdW is close kin to rev-vdW-DF2, so their agreement shows little, and RPBE has no dispersion, so it binds large fragments too weakly. A star marks what is adsorbed. Each fragment is alone in its cell on a clean face, where a film that grows is crowded and rough. Energies are electronic, with no zero-point energy unless they say so. The slab is Ru80, with its lowest 40 atoms held, in a cell of 1.35 nm² by 25 Å, with a dipole correction. Its k-mesh is 2×2 shifted for structures and 3×3 for energies, which are extrapolated from a Gaussian smearing of 0.2 eV. Each energy had a search for lower electronic states. rev-vdW-DF2's also tested for a magnet, and the other methods have spin only where it found one. Wavenumbers are with the slab held still, so by the reduced mass the stretch of a bond to one of its atoms is too low, by up to about half where that atom is much the lighter. Reactants and products are each at their lowest found, and apart, from runs that aren't among those timed here. Atoms count as bonded within 1.22 times the sum of their covalent radii plus 0.1 Å, and hollows of different stacking aren't told apart.", "search": "The learned potential PET-MAD began 18 scans and 40 guesses with the bonds half made, and refined the lowest, which it also tried at 24 other places. Another learned potential climbed from 32 copies of the lowest tops. DFT tried 4 of the lowest paths, and a lower one may exist. Moves between sites and conformers are taken to be faster than the step. One calculator jumped between all these structures, which is the likely cause of any warning on its trajectory's energy.", "known_errors": ["Against 15 barriers of small molecules on Ru, Rh, Ir and NiAl, derived from measurements (three are those of functionals that match molecular beams, one of them RPBE), the mean absolute error was 0.41 eV (46% of the mean size) in rev-vdW-DF2, 0.50 (55%) in r²SCAN+rVV10, 0.35 (39%) in optB88-vdW and 0.16 (18%) in RPBE. On average rev-vdW-DF2 put the 7 from the gas 0.56 eV (77%) too low, the 5 splittings on the surface 0.29 eV (31%) too low and the 3 recombinations 0.28 eV (22%) too high. In rev-vdW-DF2, 29 differences between them of over 0.2 eV (0.87 on average) were 58% off, and 86% had the right sign. So rev-vdW-DF2 missed our pass mark (0.2 eV and 25%, with differences under 50% off and 85% right in sign). RPBE met it. Trends between faces are barely tested. No measured case had a halogen, a precursor or a large ligand, or was on Mo or a silicide.", "A random 162 steps were searched again on PET-MAD alone, about three times as hard and from another seed. In rev-vdW-DF2 its top was over 0.1 eV lower (about 14% of a typical barrier) in 24, and that much higher in 11. Only 10 of the lower ones were converged saddles that lead to the products, and those were at most 0.5 eV lower.", "As a test of the program alone, VASP made r²SCAN+rVV10 single points on the same structures for 1099 steps of smaller fragments without spin. Its barriers differed from our DFT code's by a mean 0.004 eV (0.6% of their mean size), and by at most 0.03."], "outcome": "The top is a saddle that was converged on DFT's forces, with a negative curvature along its mode. DFT relaxations from its two sides gave the structures before and after it. Those could stop at 0.05 eV/Å, so either may be a shelf and no true minimum.", "top_above_the_reactants_eV": {"rev-vdW-DF2": 1.58, "r²SCAN+rVV10": 1.66, "optB88-vdW": 1.66, "RPBE": 1.74, "range": "0.16 eV, 10% of their mean size (0.08 eV without RPBE)"}, "reaction_energy_eV": {"rev-vdW-DF2": 0.3, "r²SCAN+rVV10": 0.29, "optB88-vdW": 0.39, "RPBE": 0.4, "range": "0.11 eV, 32% of their mean size (0.10 eV without RPBE)", "signs": "agree"}, "rates": {"about": "By transition-state theory, at kT/h over the highest in free energy of the top and the two sides, with no tunnelling, diffusion or count of equivalent paths. Where two fragments meet, a constant is per site, and is to be multiplied by both coverages. The adsorbate's atoms vibrate harmonically on a rigid slab, with imaginary modes and those under 50 cm⁻¹ raised to that, which understates the entropy of what is loosely bound.", "°C": [200, 300, 400], "forward": {"rev-vdW-DF2_zero_point_change_to_the_top_eV": -0.18, "rev-vdW-DF2_prefactor_over_the_top_at_300_°C_per_s": "1.3e+13", "log10_rate_constant_per_s": {"rev-vdW-DF2": [-1.9, 0.8, 2.7], "r²SCAN+rVV10": [-2.8, 0.1, 2.1], "optB88-vdW": [-2.8, 0.1, 2.1], "RPBE": [-3.6, -0.6, 1.5], "range": [1.7, 1.4, 1.2], "range_without_RPBE": [0.9, 0.7, 0.6]}}, "backward": {"rev-vdW-DF2_zero_point_change_to_the_top_eV": -0.15, "rev-vdW-DF2_prefactor_over_the_top_at_300_°C_per_s": "4.8e+12", "log10_rate_constant_per_s": {"rev-vdW-DF2": [0.7, 2.8, 4.3], "r²SCAN+rVV10": [-0.3, 2.0, 3.6], "optB88-vdW": [0.7, 2.8, 4.3], "RPBE": [0.1, 2.3, 3.9], "range": [1.0, 0.8, 0.7], "range_without_RPBE": [1.0, 0.8, 0.7]}}}, "in_rev-vdW-DF2": {"apart": {"cyclo[CCHCHCH(O)CHCH]*": "O to 1 Ru; C to 1 Ru (×4); C to 2 Ru", "O*": "O to 2 Ru", "OH*": "O to 2 Ru", "cyclo[CCCHCH(O)CHCH]*": "O to 2 Ru; C to 1 Ru (×3); C to 3 Ru; C to 2 Ru"}, "along_the_path": {"before": {"eV_against_the_top_on_the_structures_mesh": -1.35, "parting_C6–H7_Å": 1.1, "forming_H7–O13_Å": 2.87, "bonded": "O to 1 Ru; C to 1 Ru (×4); C to 2 Ru; O to 2 Ru"}, "top": {"eV_against_the_top_on_the_structures_mesh": 0.0, "parting_C6–H7_Å": 1.47, "forming_H7–O13_Å": 1.31, "bonded": "O to 1 Ru; C to 1 Ru (×3); C to 2 Ru (×2); O to 2 Ru"}, "after": {"eV_against_the_top_on_the_structures_mesh": -1.14, "parting_C6–H7_Å": 3.28, "forming_H7–O13_Å": 0.98, "bonded": "O to 2 Ru (×2); C to 1 Ru (×3); C to 3 Ru; C to 2 Ru"}}, "at_the_top": {"bonds_to_the_slab_Å": {"O1–Ru(s)": [2.01], "C4–Ru(s)": [2.17], "C6–Ru(s)": [2.28, 2.33], "C8–Ru(s)": [2.11, 2.12], "C9–Ru(s)": [2.42], "C11–Ru(s)": [2.3], "O13–Ru(s)": [1.96, 2.1]}, "own_bonds_Å": {"O1–C2": 1.46, "C2–C4": 1.51, "C4–C6": 1.44, "C6–C8": 1.48, "C8–C9": 1.47, "C2–C11": 1.52, "C9–C11": 1.43}, "bader_charge_e": -1.88, "bader_charges_e": {"O1": -0.94, "C2": 0.47, "C4": -0.15, "C6": -0.33, "C8": -0.29, "C9": -0.1, "C11": -0.13, "O13": -0.93}, "work_function_eV": {"clean": 4.87, "with_it": 4.76}, "d_band_centre_of_the_bonded_atoms_when_clean_eV": -1.43, "largest_move_of_a_slab_atom_Å": 0.17, "wavenumbers_cm-1": "1637i 95 175 183 208 252 286 333 359 403 440 469 505 525 564 572 658 770 804 835 853 867 899 927 963 984 1078 1144 1196 1228 1247 1269 1309 1328 1362 2860 2953 3001 3034", "structure_Å": "O1 0.00 0.00 1.66; C2 1.39 0.35 1.96; H3 1.48 0.25 3.06; C4 2.26 -0.66 1.24; H5 2.12 -1.69 1.59; C6 3.49 -0.34 0.56; H7 4.38 -1.49 0.76; C8 3.98 1.05 0.56; C9 3.04 2.06 1.06; H10 3.44 3.07 1.22; C11 1.74 1.78 1.56; H12 1.28 2.55 2.18; O13 5.40 -2.26 1.08; Ru(s) -0.71 0.85 -0.01; Ru(s) 1.61 -0.29 -0.81; Ru(s) 3.97 -1.31 -1.45; Ru(s) 3.66 1.40 -1.51; Ru(s) 5.90 1.61 -0.13; Ru(s) 1.33 2.44 -0.61; Ru(s) 6.39 -1.08 -0.13; Ru(s) 6.40 -3.71 -0.06"}}, "run_times": ["a search for a fragment's poses with the learned potential PET-MAD (92 atoms): 676 s on 16 vCPUs (Intel Xeon).", "a search for a step's saddles with the learned potential PET-MAD (93 atoms): 667 s on 16 vCPUs (AMD EPYC).", "rev-vdW-DF2 search for a saddle and its ends in our DFT code, with the learned potential PET-MAD choosing the steps, 2 runs (93 atoms): 1,258 to 1,335 s each on 16 vCPUs (AMD EPYC, Intel Xeon).", "rev-vdW-DF2 relaxation of a slab in our DFT code (80 atoms): 45 s on 16 vCPUs (AMD EPYC).", "rev-vdW-DF2 single point on a slab in our DFT code, with a search for lower electronic states, 3 runs (80 to 93 atoms): 31 to 1,642 s each on 16 vCPUs (AMD EPYC, Intel Xeon).", "r²SCAN+rVV10 single point on a slab in our DFT code, with a search for lower electronic states, 2 runs (80 to 93 atoms): 170 to 485 s each on 16 vCPUs (AMD EPYC, Intel Xeon).", "optB88-vdW single point on a slab in our DFT code, with a search for lower electronic states, 2 runs (80 to 93 atoms): 45 to 260 s each on 16 vCPUs (AMD EPYC, Intel Xeon).", "RPBE single point on a slab in our DFT code, with a search for lower electronic states, 2 runs (80 to 93 atoms): 39 to 121 s each on 16 vCPUs (AMD EPYC, Intel Xeon).", "searches for saddles and their ends with a learned potential, and not DFT (93 atoms): 19 s on one shared H100.", "rev-vdW-DF2 force constants of an adsorbate by finite differences in our DFT code, 3 runs (93 atoms): 528 to 1,627 s each on 16 vCPUs (AMD EPYC, Intel Xeon)."]}